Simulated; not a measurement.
{"formula": "Zr2Cu3Al", "space_group": "P6_3/mmc", "property": "magnetic ground state among collinear orders", "method": {"name": "r²SCAN", "program": "dft", "known_error": "On metals with no moment on V to Ni or in an f shell in our tests, it told rightly whether a magnet has a net moment or is an antiferromagnet in 4 of 7, gave moments to 7 of 18 that have no magnetic order, and made weak magnets' moments several times too large. Its competing phases and elements may have used any of our builds. Put on one zero, their energies agreed within 0.13 meV per atom in nine of ten, but about one magnetic run in fifty ended in another state."}, "notes": ["The moments are spins alone, and a site's is that within a sphere whose radius is about 0.4 of its atom's shortest bond.", "The polarisation is averaged over about 0.1 eV.", "r²SCAN can give a metal moments that are too large, or that the real one lacks, and can choose the wrong order."], "caution": "Some of these results are doubtful; see the notes after them.", "values": {"magnetic_order": "ferromagnetic", "kind_of_order_is_decided_in_this_method": true, "net_moment_μB_per_formula_unit": 2.34, "magnetisation_T": 0.29, "site_moments_μB": {"Zr": 0.64, "Cu": 0.07}, "spin_polarisation_at_fermi_level_percent": 26, "list_of_orders": [{"order": "parallel spins", "energy_meV_per_magnetic_atom": 0}, {"order": "spins opposed in none of the Zr–Zr pairs at 3.10 Å, 1/3 at 3.14 Å and 2/3 at 6.05 Å (0.5 μB on Zr)", "energy_meV_per_magnetic_atom": 39}, {"order": "spins opposed in none of the Zr–Zr pairs at 3.10 Å, 1/3 at 3.14 Å and all at 6.05 Å (0.5 μB on Zr)", "energy_meV_per_magnetic_atom": 43}, {"order": "spins opposed in all of the Zr–Zr pairs at 3.10 Å, none at 3.14 Å and none at 6.05 Å (0.4 μB on Zr)", "energy_meV_per_magnetic_atom": 56}]}, "structure": {"cell": {"a": 5.169, "c": 8.135}, "sites": [["Zr", "4f", "1/3", "2/3", 0.0594], ["Cu", "6h", 0.8301, 0.6602, 0.25], ["Al", "2a", 0, 0, 0]], "relaxed_in": "r²SCAN", "starting_structure": "a calculated one from the Alexandria database"}, "ground_state": {"method": "r²SCAN", "program": "dft", "energy_above_hull_meV_per_atom": 27}, "notes_on_the_results": {"notes": ["By their coarse meshes of k-points, the list's energies can be several meV off.", "This is the lowest state found from ten collinear starts. The list's distances and energies, per Zr, are from rougher runs with fewer k-points, on the structure relaxed from parallel spins. With the two compared states relaxed and with the full k-points, the best other state (spins opposed in none of the pairs at 3.10 Å, 1/3 at 3.14 Å and all at 6.05 Å) lies 40 meV per Zr higher. The list leaves out further states, from +64 up."]}}